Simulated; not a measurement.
{"formula": "KOH", "space_group": "P2_1/c", "property": "relaxed structure and ground state", "method": {"name": "PBE0", "program": "dft", "in_general": "The crystal is relaxed with density functional theory in a plane-wave PAW code, using PBE0, a hybrid functional with a quarter of exact exchange, with spin. DFT starts from a learned potential's guess (PET-MAD or PET-OMat) where that lies near the starting structure, and from the starting structure too where the guess goes far. A few collinear magnetic orders are tried wherever a moment survives, and the relaxation keeps the starting symmetry unless such an order lowers it. All this is at 0 K, for perfectly ordered crystals, without zero-point energy, spin–orbit coupling, a Hubbard U or long-range dispersion forces. Here r²SCAN relaxes each crystal first and searches its magnetic orders. PBE0 then relaxes it again on a coarser k-mesh, and its energy is corrected to the usual mesh by the change that r²SCAN shows between the two. In HSE06, where we tested it, that leaves an error of about 2 meV per atom in an insulator, and up to 20 in a metal. Where both functionals give a crystal no moments and a gap of over 0.15 eV, and r²SCAN shows that the coarser mesh displaces its structure, that is corrected in the same way.", "caveats": ["When hot, KOH is cubic, with its OH ions oriented at random. This is an ordered monoclinic form."]}, "structure": {"cell": {"a": 5.863, "b": 3.958, "c": 7.97, "beta": 113.73}, "sites": [["K", "4e", 0.2159, 0.244, 0.4368], ["O", "4e", 0.2847, 0.7239, 0.2176], ["H", "4e", 0.4233, 0.6295, 0.7327]], "relaxed_in": "PBE0", "starting_structure": "a measured one, of the deuterated compound, from the Crystallography Open Database", "before_relaxation": {"space_group": "P2_1/c", "cell": {"a": 5.903, "b": 3.942, "c": 7.922, "beta": 113.95}, "sites": [["K", "4e", 0.205, 0.243, 0.441], ["O", "4e", 0.266, 0.736, 0.211], ["H", "4e", 0.431, 0.639, 0.737]]}}, "values": {"volume_Å3_per_atom": 14.11, "density_g_per_cm3": 2.2, "formation_energy_eV_per_atom": -1.356, "band_gap_eV": 6.24, "least_direct_gap_eV": 6.24, "magnetic_order": "none"}, "measured": ["Measured at an unlisted temperature: a = 5.903 Å, b = 3.942 Å, c = 7.922 Å and β = 113.95° (Mach et al., Zeitschrift für anorganische und allgemeine Chemie 553, 187, 1987; COD 1538672). That crystal had deuterium in place of hydrogen. The relaxed volume is 0.5% larger. In the measured cell, the relaxed fractional coordinates put every atom within 0.12 Å of its measured place."], "notes_on_the_results": {"notes": ["Relaxed KOH: space group P2_1/c, 12 atoms in the primitive cell, 14.11 Å³ per atom, 2.20 g/cm³", "Neighbours: K has 6 O at 2.69 to 3.11 Å [1 more O at 3.61 Å]. O has 1 H at 0.97 Å and 6 K at 2.69 to 3.11 Å. H has 1 O at 0.97 Å, and faces 1 O at 2.12 Å (O–H···O 174°). The shortest K–K distance is 3.62 Å.", "The strongest bonds, judged by their lengths, form a three-dimensional network, which would be layers without the K–O bonds of 3.11 Å or more.", "DFT ends in this structure both from the starting structure and from a learned potential's guess. Those two relaxations were in r²SCAN, from whose result PBE0 went on.", "Formation energy: −1.356 eV per atom, from bcc K (space group Im-3m), O₂ molecules and H₂ molecules.", "Magnetism: no moments.", "r²SCAN had relaxed the crystal to 13.59 Å³ per atom.", "Band gap (PBE0): 6.24 eV, direct, at Γ. On this structure r²SCAN's gap is 4.44 eV, and direct."]}, "run_times": {"this_calculation": ["r²SCAN single point, 5 runs (12 atoms): from 3 s (24 k-points) to 16 s (60 k-points, spin-polarised) on 4 vCPUs, summing to 47 s.", "r²SCAN relaxation, 3 runs (12 atoms): from 20 s (36 k-points, 7 steps) to 30 s (60 k-points, 15 steps) on 4 vCPUs, summing to 72 s.", "PBE0 relaxation (12 atoms, 24 k-points, 19 steps): 3.4 min on 16 vCPUs (Intel Xeon).", "r²SCAN single point with band energies (12 atoms, 50 k-points, bands at 134 k-points): 4 s on 16 vCPUs (Intel Xeon).", "r²SCAN single point with band energies (12 atoms, 50 k-points, bands at 22 k-points): 8 s on 4 vCPUs (Intel Xeon).", "PBE0 single point with band energies (12 atoms, 36 k-points, bands at 2 k-points): 26 s on 16 vCPUs (AMD EPYC).", "Together these used 70 vCPU-minutes."]}}